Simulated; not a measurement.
{"formula": "Mn3Ge", "space_group": "Pm-3m", "property": "dilute substitutional solute", "of": {"solute": "Zr"}, "method": {"name": "r²SCAN supercell, relaxed in a fixed cell and corrected for its strain", "program": "dft", "known_error": "In pure non-magnetic metals, plain r²SCAN missed 22 measured heats of solution by 0.13 eV on average and up to 0.5, 32 changes of volume by 0.6 Å³ and up to 3.8, with transition metals' the worst, and 18 bindings with a vacancy by 0.07 eV and up to 0.2, and all three heats at saturation were 0.3 to 0.7 eV too high; no compound was checked; no magnet was checked in this functional."}, "notes": ["Those differ slightly, which adds to the error of any difference between the runs, and can by itself fail a check.", "One atom of Zr took the place of one of Mn or Ge in an antiferromagnetic supercell of 64 atoms that repeats every 10.7 Å, and the atoms were relaxed in the fixed cell. Each of three unlike sites was calculated.", "The remaining notes are on the crystal's structure and ground state.", "A real form can lie above another if it is made at high pressure or temperature. DFT can also misrank two forms, as r²SCAN puts rutile above anatase, and hcp Co above bcc.", "A non-collinear magnetic order, of which none was calculated, may be lower.", "r²SCAN can give a metal moments that are too large, or that the real one lacks, and can choose the wrong order.", "r²SCAN's large moments on Mn made several metals' volumes over 5% too large in our tests."], "caution": "The crystal's structure or ground state is in some doubt; see the notes after the results.", "values": {"replaces": "Mn", "heat_of_solution_from_its_element_eV": -0.03, "chemical_potential_of_the_replaced_atom_for_that_heat_from_its_element_eV": -0.05, "heat_of_solution_at_saturation_eV": 1.56, "change_of_volume_Å3_per_solute_atom": 15.0, "solute_moment_μB": 0.3}, "structure": {"cell": {"a": 3.809}, "sites": [["Mn", "3c", 0, 0.5, 0.5], ["Ge", "1a", 0, 0, 0]], "relaxed_in": "r²SCAN", "starting_structure": "a calculated one from the Materials Project"}, "ground_state": {"method": "r²SCAN", "program": "dft", "energy_above_hull_meV_per_atom": 21, "magnetic_order": "antiferromagnetic"}, "notes_on_the_results": {"notes": ["Its heat of solution on Mn is −0.03 eV, counted from ω-Zr (space group P6/mmm, lower in r²SCAN than its usual form), so dissolving it gives off heat. By these energies the host lies above a mixture of other phases, and so can't grow in equilibrium. The conditions that those would set stand in for its growth, with a chemical potential, counted from the element at 0 K, of −0.05 eV for Mn. The heat would be 0.51 eV on Mn and 0.89 eV on Ge. At saturation the heat on Mn is 1.56 eV, with chemical potentials, counted from the elements at 0 K, of −1.59 eV for Zr and −0.05 eV for Mn, in equilibrium with solid Mn₄Ge from our own calculations, solid Mn₅Ge₂ from the Materials Project and solid ZrMnGe from the Materials Project. That heat depends on how stable solid Mn₄Ge really is, for which only a predicted structure was used. The higher the heat at saturation, the less dissolves. The host lies 21 meV per atom above its competing phases of other formulas, and is taken as level with them for the chemical potentials, which is a convention: setting them by the host and some of those phases could move a heat by many times that much.", "With the Zr on Mn, relaxing moves the nearest atoms: 4 Ge by 0.05 to 0.16 Å outwards; 8 Mn by 0.06 Å outwards on average. The Zr ends 0.07 Å off the site, and as nearest neighbours has 4 Ge at 2.74 to 2.84 Å and 8 Mn at 2.76 Å. By the cell's stress and the host's bulk modulus, each atom of Zr would swell the crystal by 15.0 Å³, or 108% of a mean atom's volume. For the fixed cell's strain, 0.04 eV has been taken off its energy there. For a large misfit, larger cells changed the heats by up to 0.2 eV in our three tests, and may change them by more. The Zr has a moment of 0.33 μB. A real solute's may fluctuate or be screened, which this calculation can't show, and its size and heat depend on it. The cell has a net moment of 3.27 μB, along the solute's.", "On Mn the Zr would change the volume by +13.8 Å³, has a moment of 0.10 μB, and has 8 Mn at 2.74 Å and 4 Ge at 2.80 Å. On Ge it would change the volume by +12.8 Å³, has a moment of 0.32 μB, and has 12 Mn at 2.68 to 2.84 Å.", "No site between the atoms was calculated. Each cell was relaxed again after the Zr had been pushed 0.3 Å off its place, so that no symmetry could hold it. That gained no more than 0.02 eV. A lower form may still have been missed. Zero-point motion and the entropy of vibrations are left out.", "The remaining notes are on the crystal's structure and ground state.", "Another structure of this formula, one from our own calculations in space group I4/mmm, lies 15 meV per atom below the crystal.", "In its magnetic order, a distortion strains the crystal by up to 1.4% and shifts atoms by up to 0.07 Å, which is averaged out in the structure that is given."]}, "run_times": {"this_property": ["Choice of a supercell: 3 s on 16 vCPUs (AMD EPYC).", "r²SCAN single point, 10 runs (spin-polarised): from 14 s (8 atoms, 1,536 k-points) to 6.7 min (64 atoms, 192 k-points) on 16 vCPUs (AMD EPYC), summing to 20 min.", "r²SCAN relaxation in a fixed cell, 9 runs (64 atoms, 16 k-points, spin-polarised): from 72 s (5 steps) to 4.3 min (7 steps) on 16 vCPUs (AMD EPYC), summing to 22 min.", "r²SCAN single point, 2 runs (64 atoms, 16 k-points, spin-polarised): 3.3 to 5.6 min each on 16 vCPUs (AMD EPYC).", "Together these used 14 vCPU-hours.", "Its runs, timed or not, include those on the perfect crystal, but not any shared ones behind its elements' energies and its competing phases."]}}